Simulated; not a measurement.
{"reaction": "IrHF2 → IrF + HF", "what": "Reductive elimination of H–F from difluorohydridoiridium, in the gas", "about": "Each species is calculated as one uncharged molecule in vacuum, in its lowest form found, whatever its form in a real solid, liquid or vapour. Molecules are chosen to fill series, and some have never been made.", "series": ["Reductive elimination of H–F from MHF2, in the gas", "Reductive elimination of H–X from IrHX2, in the gas"], "method": {"program": "The DFT code, in Gaussian basis sets, with all electrons and scalar relativity (X2C).", "structures": "Shapes, conformers and spins were searched with the learned potential OrbMol-v2. The lowest few of each spin were then relaxed in PBE0-D3(BJ), which also gave the harmonic vibrations. That used x2c-TZVPPall on C and H, and the energies' basis on other atoms.", "energies": "Single points on those structures, each with a search for lower electronic states, in x2c-TZVPPall (quadruple zeta from K on) with added diffuse functions, and with no counterpoise correction. Open shells are unrestricted, and so is a singlet where that lowers it. Each species has the spin that is lowest in ωB97M-V, which is the main method. ωB97M(2) is a double hybrid. Its second-order term can fail badly for a partly filled d shell, above all in the first row.", "CCSD(T)": "On restricted Hartree–Fock orbitals, in x2c-TZVPPall, plus MP2's change on going to x2c-QZVPPall with added diffuse functions. Hf to Hg instead have cc-pwCVTZ-PP and cc-pwCVQZ-PP, with core potentials. The valence is correlated, with any shells just under it, and the rest is frozen. It isn't extrapolated to a complete basis. Where CCSD(T)'s reference wasn't Hartree–Fock's lowest determinant, both runs of MP2 kept that reference, by maximum overlap. ", "thermal_terms": "An ideal gas at 1 bar, of rigid rotors with PBE0-D3(BJ)'s unscaled harmonic vibrations. The entropy of modes under about 100 cm⁻¹ is damped by Grimme's formula. Only one conformer counts, so entropies and free energies of floppy molecules are rough. All the methods share these terms, and the spin–orbit shift.", "charges_and_bond_orders": "Intrinsic charges and spin populations come from the DFT code's own form of intrinsic atomic orbitals, and bond orders are Wiberg–Mayer indices in similar orbitals.", "spin_orbit_coupling": "Its shift is that of self-consistent two-component PBE0, in a triple-zeta basis with spin–orbit core potentials on heavy atoms. A light degenerate radical has its first-order lowering instead, and a free F, Cl or Br atom has its hydride's shift plus that lowering (an atom's from the DFT code's built-in PBE atom)."}, "check_against_measurements": "This reaction counts as unchecked, as the check had too few cases like it. On 16 measured enthalpies of reductive elimination (of H2, CH4, SiH4 or a halogen, mostly from groups 13 and 14), ωB97M-V is off by a mean of 11 kJ/mol (3.7%), and passes the marks that were set beforehand.", "check_of_the_search": "Of 139 random reactions that were searched again, with 2.5 times the effort and other random starts, 0 of 263 species and 2 of 32 saddles came out over 4 kJ/mol lower. The largest fall in a barrier was 41 kJ/mol (13%). The reaction enthalpies moved by a mean of 0.1 kJ/mol (0.04%). That leaves out 1 whose repeat hadn't ended.", "doubts": ["IrF has a degenerate ground state, whose spin–orbit lowering (about 65 kJ/mol to first order) is treated only roughly, and may be missed in part or wholly. Every method shares that error.", "Some of these results are doubtful; see the notes after them."], "products_less_reactants": {"enthalpy_at_298_K_kJ_per_mol": {"ωB97M-V": 198.1, "PBE0-D3(BJ)": 213.6, "r²SCAN-D4": 238.4, "ωB97M(2)": 212.3, "CCSD(T)": 201.9}, "agreement": "The 5 values agree on its sign. They span 40 kJ/mol, or 20% of ωB97M-V's.", "its_parts_kJ_per_mol": {"ωB97M-V electronic energy": 222.6, "spin–orbit shift": -28.2, "PBE0-D3(BJ) zero-point energy": -0.2, "heating to 298 K": 3.9}, "PBE0-D3(BJ)_entropy_at_298_K_J_per_mol_K": 123, "ωB97M-V_Gibbs_energy_at_1_bar_kJ_per_mol": {"298 K": 161, "500 K": 136, "700 K": 112}, "D3(BJ)_dispersion's_part_of_PBE0's_value_kJ_per_mol": 2.2}, "barrier": {"path": "One step, in the reactant's spin, in which a hydrogen moves from the centre to the ligand, which leaves. No other mechanism was searched, and one may be faster.", "search": "It's the lowest found in 16 tries with the learned potential OrbMol-v2, refined in PBE0-D3(BJ). It was followed downhill to both sides in PBE0-D3(BJ) too.", "check_against_measurements": "This reaction counts as unchecked, as the check had too few cases like it. A check on 9 measured activation energies (of β-hydride elimination from alkyls of B, Al and Ga, and of the decay of SiH4, Si2H6 and GeH4) missed its marks, as only 5 gave a saddle in PBE0. With ωB97M-V added for such saddles, 9 of the same cases give one, and ωB97M-V is off by a mean of 10 kJ/mol (6.3%), and most on Si2H6, whose saddle lies under its products. Its changes between like molecules are 83% off, and too few are clear for a verdict.", "notes": ["In enthalpy the saddle lies below the separate products, so parting those takes more than this barrier."], "from_the_separate_reactants_to_the_saddle_without_tunnelling": {"enthalpy_at_298_K_kJ_per_mol": {"ωB97M-V": 148.0, "PBE0-D3(BJ)": 150.6, "r²SCAN-D4": 154.2, "ωB97M(2)": 154.5, "CCSD(T)": 149.6}, "agreement": "The 5 values agree on its sign. They span 7 kJ/mol, or 4% of ωB97M-V's.", "its_parts_kJ_per_mol": {"ωB97M-V electronic energy": 163.9, "spin–orbit shift": -8.6, "PBE0-D3(BJ) zero-point energy": -7.1, "heating to 298 K": -0.1}, "PBE0-D3(BJ)_entropy_at_298_K_J_per_mol_K": 4, "ωB97M-V_Gibbs_energy_at_1_bar_kJ_per_mol": {"298 K": 147, "500 K": 146, "700 K": 146}, "D3(BJ)_dispersion's_part_of_PBE0's_value_kJ_per_mol": 0.1}, "saddle_in_PBE0-D3(BJ)": {"imaginary_wavenumber_cm⁻¹": 941, "breaking": [{"bond": "Ir–H", "length_Å": 1.737, "order": 0.43}, {"bond": "Ir–F", "length_Å": 2.02, "order": 0.43}], "forming": [{"bond": "F–H", "length_Å": 1.13, "order": 0.43}], "moving_hydrogen's_intrinsic_charge_e": 0.33, "centre's_intrinsic_charge_e": 0.61, "atoms_Å": "Ir 0.000 0.000 0.000; H -1.337 0.842 -0.721; F -1.917 0.599 0.218; F 1.715 -0.402 -0.470"}}, "rates": {"method": "Transition-state theory for this one path, with no tunnelling or recrossing. It's capped where the step or its reverse would outrun the collisions of hard spheres 5 Å across. It's the forward rate alone, in the high-pressure limit, so a small molecule at a reactor's pressure can be far slower, and a surface far faster. The rates aren't checked against measurements, and an error of 10 kJ/mol changes one 8-fold at 300 °C. The methods share their entropies, whose error can be tenfold too, and isn't in the spread.", "200 °C": {"log10_of_the_rate_per_s": {"ωB97M-V": -5.5, "PBE0-D3(BJ)": -7.2, "r²SCAN-D4": -9.9, "ωB97M(2)": -7.0, "CCSD(T)": -5.9}, "spread_across_methods_in_powers_of_ten": 4.5, "in_ωB97M-V": {"set_by": "the products' parting", "ΔH_kJ_per_mol": 198, "log10_of_the_prefactor_of_exp(−ΔH/RT)_per_s": 16.4}}, "300 °C": {"log10_of_the_rate_per_s": {"ωB97M-V": -1.7, "PBE0-D3(BJ)": -3.1, "r²SCAN-D4": -5.4, "ωB97M(2)": -3.0, "CCSD(T)": -2.0}, "spread_across_methods_in_powers_of_ten": 3.7, "in_ωB97M-V": {"set_by": "the products' parting", "ΔH_kJ_per_mol": 198, "log10_of_the_prefactor_of_exp(−ΔH/RT)_per_s": 16.3}}, "400 °C": {"log10_of_the_rate_per_s": {"ωB97M-V": 1.0, "PBE0-D3(BJ)": -0.2, "r²SCAN-D4": -2.2, "ωB97M(2)": -0.1, "CCSD(T)": 0.7}, "spread_across_methods_in_powers_of_ten": 3.1, "in_ωB97M-V": {"set_by": "the products' parting", "ΔH_kJ_per_mol": 197, "log10_of_the_prefactor_of_exp(−ΔH/RT)_per_s": 16.2}}}, "species": [{"species": "IrHF2", "name": "difluorohydridoiridium", "formula": "HF2Ir", "spin": "triplet", "⟨S²⟩_in_ωB97M-V": 2.008, "spins_tried": ["singlet", "triplet", "quintet"], "electronic_energies_of_other_low_spins_over_this_one_kJ_per_mol": {"broken-symmetry singlet (a mixture of spins, with ⟨S²⟩ = 0.89 in ωB97M-V)": {"ωB97M-V": 28.2, "PBE0-D3(BJ)": 29.2, "r²SCAN-D4": 28.5, "ωB97M(2)": 26.4}}, "starts_relaxed": {"by the learned potential": 42, "by DFT, until clearly higher": 15}, "in_PBE0-D3(BJ)": {"bonds_to_the_centre": [{"ligand": "H", "count": 1, "distances_Å": {"Ir–H": 1.545}, "bond_order": 0.93, "relaxed_force_constant_N_per_m": 338, "ligand's_intrinsic_charge_e": 0.02}, {"ligand": "F", "count": 2, "distances_Å": {"Ir–F": 1.83}, "bond_order": 0.75, "relaxed_force_constant_N_per_m": 516, "ligand's_intrinsic_charge_e": -0.49}], "angles_degrees": {"F–Ir–F": [170], "F–Ir–H": [95]}, "centre's_charge_e": {"intrinsic": 0.96, "Bader": 1.12}, "centre's_intrinsic_spin_population": 1.64, "dipole_moment_D": 0.31, "highest_filled_level_eV": -7.79, "orbital_gap_eV": 3.51, "zero_point_energy_kJ_per_mol": 28.8, "entropy_at_298_K_J_per_mol_K": 296, "strongest_harmonic_infrared_bands_[cm⁻¹,km/mol]": [[179, 6], [223, 6], [591, 1], [713, 209], [2391, 1]], "atoms_Å": "Ir 0.000 0.000 0.000; H -0.386 0.783 -1.274; F -1.621 0.228 0.818; F 1.698 -0.384 -0.563"}}, {"species": "IrF", "name": "iridium monofluoride", "formula": "FIr", "spin": "triplet", "⟨S²⟩_in_ωB97M-V": 2.019, "spins_tried": ["singlet", "triplet", "quintet"], "electronic_energies_of_other_low_spins_over_this_one_kJ_per_mol": {"broken-symmetry singlet (a mixture of spins, with ⟨S²⟩ = 0.99 in ωB97M-V)": {"ωB97M-V": 32.3, "PBE0-D3(BJ)": 28.7, "r²SCAN-D4": 32.9, "ωB97M(2)": 31.4}}, "starts_relaxed": {"by the learned potential": 30, "by DFT, until clearly higher": 3}, "in_PBE0-D3(BJ)": {"bonds_to_the_centre": [{"ligand": "F", "count": 1, "distances_Å": {"Ir–F": 1.833}, "bond_order": 0.9, "relaxed_force_constant_N_per_m": 409, "ligand's_intrinsic_charge_e": -0.47}], "centre's_charge_e": {"intrinsic": 0.47, "Bader": 0.55}, "centre's_intrinsic_spin_population": 1.9, "dipole_moment_D": 3.14, "highest_filled_level_eV": -6.77, "orbital_gap_eV": 3.02, "zero_point_energy_kJ_per_mol": 3.8, "entropy_at_298_K_J_per_mol_K": 246, "strongest_harmonic_infrared_bands_[cm⁻¹,km/mol]": [[634, 94]], "atoms_Å": "Ir 0.000 0.000 0.000; F -1.757 -0.330 -0.404"}}, {"species": "HF", "name": "hydrogen fluoride", "formula": "HF", "smiles": "F", "spin": "singlet"}], "notes_on_the_results": {"doubts": ["The DFT code warned of IrHF2 in CCSD(T) (reference not lowest), so that method's value is less sure.", "The DFT code warned of IrF in CCSD(T) (reference not lowest), so that method's value is less sure."]}, "run_times": ["search over shapes, conformers and spins, with the learned potential OrbMol-v2, 3 runs (2 to 4 atoms): 10 to 30 s each on 4 vCPUs (AMD EPYC, Intel Xeon).", "PBE0-D3(BJ) relaxations and vibrations, in the DFT code, 3 runs (2 to 4 atoms): 4 to 1,475 s each on 4 vCPUs (AMD EPYC).", "single points in four functionals, with PBE0's charges and bond orders, in the DFT code, 6 runs (2 to 4 atoms): 9 to 160 s each on 4 vCPUs (AMD EPYC).", "PBE0 single points without and with spin–orbit coupling, in the DFT code, 4 runs (2 to 4 atoms): 3 to 23 s each on 4 vCPUs (AMD EPYC).", "CCSD(T) in a triple-zeta basis, and MP2 in a quadruple-zeta one, in the DFT code, 3 runs (4 atoms): 96 to 169 s each on 8 vCPUs (AMD EPYC).", "CCSD(T) in a triple-zeta basis, and MP2 in a quadruple-zeta one, in the DFT code, 3 runs (2 atoms): 3 to 129 s each on 4 vCPUs (AMD EPYC, Intel Xeon).", "search for the saddle point, with the learned potential OrbMol-v2 (4 atoms): 34 s on 4 vCPUs (AMD EPYC).", "PBE0-D3(BJ) saddle search and vibrations, in the DFT code (4 atoms): 332 s on 4 vCPUs (AMD EPYC)."]}